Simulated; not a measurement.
{"formula": "Er3Al5O12", "space_group": "Ia-3d", "property": "sound speeds, the Debye temperature, and rough estimates of the thermal conductivity", "method": {"name": "Christoffel's equation for sound, starting from the crystal as relaxed in r²SCAN", "program": "VASP 6.6.1", "run_in": "r²SCAN", "by_quantity": ["Debye temperature, longitudinal speed of sound, transverse speed of sound: r²SCAN, from the elastic constants"], "in_general": "The elastic constants, from strained cells in the ground state's own method, give the speeds and the Debye temperature. Cahill's model gives the conductivity of a glass, and Slack's formula a rough one for the crystal, with no scattering calculated and the anharmonicity guessed from Poisson's ratio. In our test on 51 measured crystals, with r²SCAN's elastic constants, Slack's was typically off by a factor of 2.6, either way. The ground state's own program gives the stresses. Our own scripts fit the elastic constants to them, and apply the published formulas.", "caveats": ["Our PAW files hold the 4f electrons of Er in the core, as those of a trivalent ion, so its 4f moments and levels are left out unless a method treats that shell by name."]}, "structure": {"cell": {"a": 11.934}, "sites": [["Er", "24c", 0.125, 0, 0.25], ["Al", "16a", 0, 0, 0], ["Al", "24d", 0.375, 0, 0.25], ["O", "96h", 0.03, 0.0515, 0.6493]], "relaxed_in": "r²SCAN", "starting_structure": "a measured one from the Crystallography Open Database"}, "values": {"longitudinal_sound_speed_of_a_polycrystal_in_km/s": 7.34, "shear_sound_speed_of_a_polycrystal_in_km/s": 4.24, "Debye_mean_of_the_sound_speeds_in_km/s": 4.71, "highest_sound_speed_in_any_direction_in_km/s": 7.37, "lowest_sound_speed_in_any_direction_in_km/s": 4.19, "acoustic_impedance_of_a_polycrystal_in_MRayl": 47.6, "Debye_temperature_from_the_elastic_constants_in_K": 638, "least_lattice_thermal_conductivity_at_300_K_by_Cahill's_model_in_W/(m_K)": 1.41, "lattice_thermal_conductivity_at_300_K_by_Slack's_formula_in_W/(m_K)": 6.1}, "notes_on_the_results": {"notes": ["Sound, from the elastic constants by VASP's r²SCAN: in a polycrystal 7.34 km/s lengthwise and 4.24 in shear, from a bulk modulus of 194 GPa, a shear modulus of 117 GPa and a density of 6.48 g/cm³. Its acoustic impedance is 47.6 MRayl.", "The three waves' speeds in km/s are 7.30, 4.28 and 4.28 along a. Over all directions they range from 4.19 to 7.37.", "Debye temperature: 638 K, from a mean speed of 4.71 km/s, which is over the single crystal's directions and weights the slowest waves most.", "Cahill's model gives 1.41 W/(m K) at 300 K for the conductivity that its lattice would have as a glass, which is roughly the least that it could have.", "Slack's formula gives 6.1 W/(m K) at 300 K, for 80 atoms in the primitive cell and a Grüneisen parameter of 1.50, which is only guessed from Poisson's ratio, 0.25. No scattering of phonons was calculated."]}, "run_times": {"this_calculation": ["The learned potential PET-OMat, finite-difference Hessian to precondition DFT's relaxation, 2 runs (80 atoms): 22 to 23 s each on 4 vCPUs (AMD EPYC).", "VASP, r²SCAN relaxation in a fixed cell for the elastic constants, 2 runs (80 atoms, 3×3×3 k-mesh, 3 steps): 42 to 51 min each on 32 vCPUs (AMD EPYC).", "Together these used 50 vCPU-hours."]}}